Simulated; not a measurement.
{"formula": "Sr2Au3Sn4Ge", "space_group": "P-4m2", "property": "electric field gradients and quadrupole couplings", "method": {"name": "r²SCAN", "program": "dft", "known_error": "These runs use's own PAW data, which differ from the ground state's."}, "notes": ["The gradients are for atoms at rest. Vzz is the tensor's principal value of largest size. A coupling is the size of eQVzz/h, for the isotope's tabulated quadrupole moment Q (Stone, IAEA, INDC(NDS)-0833, 2021). A site's number counts its element's sites in the structure's order.", "Spin–orbit coupling is left out, which can move the gradients at and beside Au and Sn. In our tests it moved some heavy elements' by next to nothing, and Bi's in Bi₂Se₃ by over half.", "The remaining notes are on the crystal's structure and ground state.", "r²SCAN puts grey tin, the reference for Sn, about 0.1 eV per atom too far below white tin, the metal (against the real difference in Mehl et al., arXiv:2010.07168). So a metal's formation energy can be about 0.1 eV too high for each Sn atom, as our fit to measured intermetallics also finds, with a wide scatter. That changes its energy above the hull only where elemental Sn is a competing phase."], "caution": "Some of these results are doubtful; see the notes after them.", "structure": {"cell": {"a": 4.727, "c": 11.361}, "sites": [["Sr", "2g", 0, 0.5, 0.2436], ["Au", "1a", 0, 0, 0], ["Au", "2g", 0, 0.5, 0.6359], ["Sn", "1c", 0.5, 0.5, 0.5], ["Sn", "1d", 0, 0, 0.5], ["Sn", "2g", 0, 0.5, 0.8707], ["Ge", "1b", 0.5, 0.5, 0]], "relaxed_in": "r²SCAN", "starting_structure": "a calculated one from the Alexandria database"}, "values": {"sites": {"Sr": {"Vzz_1e21_V_per_m2": -1.81, "asymmetry": 0.88, "isotope": "87Sr", "quadrupole_coupling_size_MHz": 13.4, "highest_NQR_line_MHz": 2.08}, "Au1": {"Vzz_1e21_V_per_m2": -13.8, "asymmetry": 0.0, "Vzz_axis": "along c", "isotope": "197Au", "quadrupole_coupling_size_MHz": 183, "highest_NQR_line_MHz": 91.5}, "Au2": {"Vzz_1e21_V_per_m2": -7.7, "asymmetry": 0.07, "Vzz_axis": "along c (towards a neighbouring Sn)", "isotope": "197Au", "quadrupole_coupling_size_MHz": 102, "highest_NQR_line_MHz": 51.0}, "Sn1": {"Vzz_1e21_V_per_m2": -14.3, "asymmetry": 0.0}, "Sn2": {"Vzz_1e21_V_per_m2": -14.8, "asymmetry": 0.0}, "Sn3": {"Vzz_1e21_V_per_m2": 12.2, "asymmetry": 0.2}, "Ge": {"Vzz_1e21_V_per_m2": -10.7, "asymmetry": 0.0, "isotope": "73Ge", "quadrupole_coupling_size_MHz": 50.6, "highest_NQR_line_MHz": 8.43}}}, "ground_state": {"method": "r²SCAN", "program": "dft", "energy_above_hull_meV_per_atom": 32, "magnetic_order": "none"}, "notes_on_the_results": {"notes": ["By Löwdin's projections in the DFT code, Au1's d orbitals hold 9.65 electrons, and dxy + dx²−y² − (dxz + dyz)/2 − dz² is 0.00, with z along the axis of Vzz; Au2's d orbitals hold 9.62 electrons, and dxy + dx²−y² − (dxz + dyz)/2 − dz² is 0.00, with z along the axis of Vzz. These counts move charge from anions to cations, so they compare only between sites with like neighbours, and to about 0.03 electron. A positive imbalance makes Vzz more positive, but uneven p orbitals, which aren't counted, often outweigh it.", "The gradient at Au1 and Au2 is less sure than the known error says. Those of linear gold(I) were 11 to 38% too small, and those of square-planar gold(III) up to 1.9 mm/s off, most of all where the measured one is near zero.", "At Sr, Sn1, Sn2, Sn3 and Ge, a coarser mesh of k-points may change the gradient by up to a quarter, or by 0.04 × 10²¹ V/m² where it is small.", "Where the asymmetry is near 1, Vzz's sign and axis say little."]}, "run_times": {"this_property": ["r²SCAN single point with electric field gradients (10 atoms, 1,440 k-points): 2.3 min on 4 vCPUs (Intel Xeon).", "r²SCAN single point with electric field gradients on a coarser k-mesh as a check (10 atoms, 726 k-points): 2.1 min on 4 vCPUs (Intel Xeon).", "r²SCAN single point (10 atoms, 384 k-points): 56 s on 4 vCPUs (AMD EPYC).", "Together these used 21 vCPU-minutes."]}}